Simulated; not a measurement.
{"formula": "GaAs", "space_group": "F-43m", "property": "point defect", "of": {"defect": "Sn on Ga's site"}, "method": {"name": "DD-RSH-CAM supercell at one k-point, with the atoms relaxed from where r²SCAN left them after a search in PBEsol, and corrected for its size, with r²SCAN's changes of energy in a larger supercell of 128 atoms", "program": "VASP 6.6.1, with our DFT code for the band gap and the permittivities, and pydefect 0.10.1 for the correction", "known_error": "Seventeen donors' levels were 0.19 eV from measured ones on average, but the six deeper than 0.1 eV were 0.4 off and the worst 1.7; those tests had no larger supercell and no relaxation in the hybrid."}, "notes": ["Charges from +1 to −1 were calculated, in a supercell of 54 atoms whose images lie 12.0 Å apart. There, at one mean-value k-point, away from Γ, VASP relaxed nine defect structures with PBEsol, and then, with r²SCAN, the best at each charge that the defect held. A relaxation stops, often at its first step in the second functional, once it is predicted to gain under 4 meV more in the first or 8 meV in the second, and that gain is counted. One that runs out of steps may have up to 50 meV left. The size correction (after Kumagai and Oba) uses a static permittivity of 13.6.", "A DX centre isn't ruled out, since the search has missed that deep state of charge −1 in other such donors. Only the nearest neighbours are listed, so longer bonds may be left out.", "A shallow level's depth isn't the hybrid's own, since the model takes its mass and permittivity from the study in r²SCAN."], "values": {"host_band_gap_eV": 1.53, "stable_charges": [1, 0], "further_charges_may_be_stable": true, "transition_levels": [{"charges": "+1/0", "above_valence_band_eV": 1.53, "below_conduction_band_eV": 0.0, "kind": "shallow donor"}]}, "measured": ["Measured on GaAs (zincblende, F-43m): defect level below the conduction band 0.006 eV (for Sn, donor).", "Measured on GaAs (F-43m): defect level below the conduction band 0.006 eV (for Sn, shallow donor).", "Measured on GaAs (F-43m): defect level below the conduction band 0.006 eV (for Sn, simple donor)."], "structure": {"cell": {"a": 5.666}, "sites": [["Ga", "4a", 0, 0, 0], ["As", "4c", 0.25, 0.25, 0.25]], "relaxed_in": "r²SCAN", "starting_structure": "a measured one from the Crystallography Open Database"}, "ground_state": {"method": "r²SCAN", "program": "our DFT code", "energy_above_hull_meV_per_atom": 0, "magnetic_order": "none"}, "notes_on_the_results": {"notes": ["VASP then relaxed the perfect cell and three of the defect's structures in DD-RSH-CAM, on the same lattice. The perfect cell's atoms hardly moved. The valence-band top is the perfect cell's highest level, moved by r²SCAN's step from its k-point to the true top, and the gap of 1.5 eV is DD-RSH-CAM's by our DFT code. DD-RSH-CAM's share of exact exchange falls from 100% at short range to 9% at long range, which is the inverse of the crystal's electronic permittivity, and is half way between at 0.4 Å.", "With r²SCAN, VASP also relaxed the states that are stable or nearly so in a larger supercell, of 128 atoms whose images lie 16.0 Å apart, and corrected them likewise. That changed their energies by −0.01 eV at +1. DD-RSH-CAM wasn't run in that cell, and its energies at those charges are given the same changes.", "As the Fermi level rises through the gap, the defect's charge goes from +1 to 0. (+1/0) is shallow: no deeper state of its electron was found, and a hydrogen-like model with a calculated band mass of 0.072 free-electron masses binds it by under 0.01 eV. No negative state was found to be stable in the gap (though the crossing (+1/−1) lies only 0.39 eV inside the conduction band).", "Counting from the valence-band top, the study from r²SCAN's energies, in HSE06's gap of 1.4 eV, has (+1/0) shallow, under 0.01 eV from the conduction-band bottom by a hydrogen-like model.", "At a charge of +1, it has 4 As at 2.57 Å, where Ga had 4 As at 2.45 Å.", "At a charge of −1 it can rearrange, but the best such structure that was found misses being stable by 0.78 eV where it comes nearest: it has 3 As at 2.61 Å and 2 Ga at 3.18 Å, where Ga had 4 As at 2.45 Å, and lies 1.2 Å off the site.", "The defect's own relaxation in DD-RSH-CAM gained 0.00 eV at +1, 0.01 eV at 0 and 0.01 eV at −1.", "The remaining notes are on the crystal's structure and ground state.", "At its size, the gap in r²SCAN is typically 20 to 40% too narrow, by our tests, and can be under half the real one."]}, "run_times": {"this_property": ["Our DFT code, r²SCAN DFPT permittivity and Born charges with their ground state (2 atoms, 8×8×8 k-mesh, 8×8×8 k-mesh for the density and further k-points of its own for the field's response): 8 s on 4 vCPUs (Intel Xeon).", "Our DFT code, RPA@r²SCAN dielectric matrix at one q-point with its ground state (2 atoms, 2×2×2 k-mesh, 408 empty bands, 150 eV screening cutoff): 3 s on 4 vCPUs (Intel Xeon).", "Our DFT code, DD-RSH-CAM single point (2 atoms, 7×7×7 k-mesh): 7 s on 16 vCPUs (Intel Xeon).", "Our DFT code, DD-RSH-CAM's screened stand-in single point with band energies (2 atoms, 7×7×7 k-mesh, bands at 1 k-point): 9 s on 16 vCPUs (Intel Xeon).", "Our DFT code, r²SCAN single point (2 atoms, 6×6×6 k-mesh): 3 s on 4 vCPUs (AMD EPYC).", "Our DFT code, HSE06 single point with band energies (2 atoms, 7×7×7 k-mesh, bands at 1 k-point): 8 s on 16 vCPUs (AMD EPYC).", "Our DFT code, r²SCAN single point with band energies (2 atoms, 7×7×7 k-mesh, bands at 4 k-points): 4 s on 4 vCPUs (AMD EPYC).", "Our DFT code, r²SCAN DFPT Γ-point phonons, permittivity and Born charges with their ground state (2 atoms, 8×8×8 k-mesh, 8×8×8 k-mesh for the density and further k-points of its own for the field's response): 16 s on 4 vCPUs (Intel Xeon).", "pydefect, finite-size charge corrections, 16 runs: 2 to 3 s each on 4 vCPUs, summing to 38 s.", "Its runs, timed or not, include those on the perfect crystal, and the semilocal search for the defect's structures."]}}